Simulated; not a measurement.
{"material": "amorphous Ti₈₀Nb₁₂Pb₈ oxide", "nominal_atomic_percent": {"Nb": 4.03, "O": 66.44, "Pb": 2.68, "Ti": 26.85}, "how_its_cells_were_made": "The learned potential PET-MAD-S 1.6 cooled 6 melts of about 100 atoms (starting temperature 2800 to 3100 K) at 61 to 68 K/ps, with its pressure corrected to DFT's, to 45% of their starting temperature, and then to 300 K in a few ps. VASP, in r²SCAN+rVV10 without spin, then relaxed each glass's atoms and volume at 0 K. Springs kept the hot anions from pairing. So fast a quench leaves more disorder than a real glass has, and the composition may really crystallise or unmix.", "cell": "Number 5 of 6. One cell's values scatter about the glass's.", "atoms_in_the_cell": {"Nb": 4, "O": 67, "Pb": 3, "Ti": 27}, "structure": {"method": "A learned potential's quench, last relaxed in r²SCAN+rVV10 by our DFT code.", "cubic_cell_side_angstrom": 10.725, "positions_angstrom": {"Nb": [[1.08, 0.56, 3.45], [0.58, 4.12, 8.23], [0.79, 3.32, 1.12], [3.87, 9.82, 4.25]], "O": [[1.65, 8.19, 7.73], [7.89, 0.91, 2.58], [7.11, 6.67, 5.01], [1.23, 2.16, 4.46], [2.76, 1.14, 2.53], [1.62, 6.96, 2.62], [10.15, 0.21, 4.39], [7.43, 4.21, 9.99], [3.62, 3.68, 3.68], [2.35, 5.44, 4.95], [6.3, 8.76, 6.59], [1.57, 8.61, 0.64], [9.69, 4.8, 8.58], [8.9, 8.18, 9.22], [8.87, 8.19, 6.49], [6.47, 9.24, 8.97], [6.59, 5.29, 2.8], [9.2, 2.85, 4.21], [1.56, 4.14, 9.89], [8.57, 1.82, 0.18], [5.62, 1.13, 6.91], [3.38, 10.55, 0.21], [4.75, 7.99, 0.46], [4.0, 6.25, 2.29], [5.98, 10.38, 0.95], [4.94, 2.17, 1.77], [7.55, 4.03, 6.06], [9.85, 7.92, 3.73], [4.09, 5.27, 8.63], [1.38, 10.34, 9.07], [10.18, 10.6, 10.46], [3.53, 9.07, 2.53], [3.87, 8.95, 8.71], [9.98, 7.17, 1.01], [5.35, 0.08, 3.58], [10.61, 2.42, 8.9], [1.15, 0.3, 6.51], [5.81, 3.46, 8.08], [5.11, 0.53, 9.17], [8.41, 9.5, 1.33], [6.67, 6.44, 8.04], [5.18, 5.14, 0.16], [3.85, 9.75, 6.33], [3.9, 6.95, 6.88], [5.08, 5.26, 5.55], [1.65, 1.68, 0.31], [1.79, 5.59, 7.56], [2.73, 6.58, 10.31], [3.93, 2.78, 10.0], [9.98, 4.0, 0.48], [7.2, 6.79, 0.31], [6.1, 2.9, 4.2], [0.75, 3.22, 6.49], [0.3, 10.1, 2.03], [10.18, 5.31, 5.25], [3.53, 1.17, 4.99], [7.74, 9.75, 4.26], [2.66, 4.13, 1.32], [8.04, 1.1, 6.04], [8.11, 2.18, 8.34], [0.82, 4.25, 2.92], [10.61, 1.81, 2.06], [3.39, 3.29, 6.88], [6.52, 8.07, 2.56], [1.91, 9.81, 4.3], [4.64, 8.09, 4.55], [3.03, 1.08, 7.76]], "Pb": [[9.86, 0.36, 8.13], [0.7, 7.13, 5.57], [7.04, 3.17, 1.62]], "Ti": [[2.99, 7.27, 8.53], [8.33, 8.12, 4.75], [5.45, 7.22, 5.85], [2.27, 9.97, 7.51], [3.49, 1.55, 0.74], [7.6, 8.02, 7.96], [2.66, 5.07, 3.07], [2.21, 1.87, 6.17], [3.1, 7.75, 1.39], [8.61, 1.06, 4.35], [1.31, 10.38, 0.11], [7.1, 2.44, 6.89], [9.33, 0.56, 1.22], [3.33, 5.1, 6.49], [8.54, 7.96, 0.26], [5.9, 6.56, 1.66], [0.25, 8.08, 2.18], [6.82, 9.89, 2.53], [6.59, 4.71, 4.7], [8.94, 3.24, 9.65], [4.46, 2.12, 8.35], [4.53, 2.11, 3.61], [3.38, 4.83, 10.35], [10.69, 3.76, 4.65], [5.08, 9.65, 10.35], [6.03, 5.04, 9.13], [5.3, 10.13, 7.55]]}}, "density": {"method": "The volume that VASP's r²SCAN+rVV10 gave after the learned potential's quench.", "known_error": "It was 4% from the measured density (root mean square) in 45 oxide glasses and dense films.", "g_per_cm3": 4.52}, "thermal_conductivity": {"method": "Calculated by the harmonic theory of Allen and Feldman, in r²SCAN+rVV10 without spin, by our plane-wave PAW DFT code. That relaxed the cell's atoms again at its volume, to 0.003 eV/Å, and found its force constants by perturbation theory, at 500 eV and Γ. They were interpolated to 4×4×4 wavevectors, with the long-ranged forces of the Born charges. A mode's diffusivity sums its couplings to the others by the heat flux, and we gave that sum's delta function a Gaussian's standard deviation of 1.2 meV, which is four spacings of the lower half of the modes. The modes have Bose–Einstein statistics, and the structure is frozen at every temperature. Anharmonicity, the long free paths of sound waves, any electrons' heat and a film's interfaces are left out.", "known_error": "It usually reads low, and it failed its check on films. For about 55 bulk oxide glasses at room temperature, it gave a median 0.8 of the measured value, and 0.65 to 1.1 for eight in ten. About a quarter of those were measured as diffusivities, which we multiplied by our own heat capacities. For 19 oxide and nitride films the median was 0.8 too, but that range was 0.5 to 1.6, and it predicted the changes between one laboratory's films no better than assuming none. In–Zn and In–Ga–Zn oxides read 0.45 to 0.75, and no oxide of Hf or Zr could be checked. Other temperatures are nearly unchecked, and the cold values can be much lower still, as Si₃N₄'s was at 100 K.", "at_300_k_w_per_m_k": 0.989, "along_x_y_and_z_at_300_k_w_per_m_k": [0.938, 0.981, 1.05], "by_temperature_w_per_m_k": {"100 K": 0.446, "150 K": 0.656, "200 K": 0.806, "250 K": 0.913, "300 K": 0.989, "400 K": 1.08, "500 K": 1.14, "600 K": 1.17}}, "dielectric_response": {"method": "Perturbation theory in r²SCAN+rVV10 by our DFT code, on a shifted 2×2×2 mesh, with the ions' part from the harmonic modes at Γ. One soft mode can dominate that part in a cell.", "known_error": "These weren't themselves checked against measurements. In 356 oxide cells both constants were a median 2% above those of a method in VASP, whose static constant erred by about 25% against measured oxides. That one was 1.6 to 1.8 times too high for five of nine films with much La or Zr, and only 0.4 to 0.6 of the four highest measured constants, those of Nb₂O₅, SrTa₂O₆, LaLuO₃ and a bismuth borate.", "electronic_dielectric_constant": 5.43, "static_dielectric_constant": 30.5, "mean_born_charges_e": {"Nb": 6.21, "O": -2.69, "Pb": 3.46, "Ti": 5.37}}, "run_times": ["r²SCAN+rVV10 relaxation, perturbation theory with a field and Allen–Feldman sums in our DFT code (101 atoms): 638 s on 16 vCPUs (AMD EPYC)."]}